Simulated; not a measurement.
{"formula": "Rb4PbNp3O12", "space_group": "Im-3m", "property": "magnetic ordering temperature, exchange couplings and magnons", "method": {"name": "r²SCAN+U (U = 1 eV on Np) fit to collinear orders' energies, with a classical Monte Carlo", "program": "The DFT code and UppASD 6.0.2", "known_error": "Our tests had too few crystals with such spins to give its error."}, "notes": ["The couplings are from the energies of collinear orders, with the relaxed crystal held. 11 runs were made, in cells of up to 40 atoms. The k-meshes have 18 to 27 points.", "The Curie–Weiss temperature is much rougher than an ordering temperature, and can have the wrong sign where couplings compete.", "With the same couplings, quantum spins S would have mean-field and Curie–Weiss temperatures (S + 1)/S times as large as these classical ones.", "With a U the couplings and magnons may still be too strong. Classical spins order too low, which can hide that in the temperature.", "The remaining notes are on the crystal's structure and ground state.", "The ground state's moments on neptunium are the spins alone, without the orbital moments that spin–orbit coupling brings. The real moments on neptunium, and their order, may be quite different, or they may vanish.", "With spin–orbit coupling a gap in r²SCAN+U is usually too narrow, so it needn't be nearer the real one than the gap without.", "r²SCAN+U can choose the wrong magnetic order, or give one to a crystal that really has none."], "caution": "The crystal's structure or ground state is in some doubt; see the notes after the results.", "structure": {"cell": {"a": 8.726}, "sites": [["Rb", "8c", 0.25, 0.25, 0.25], ["Pb", "2a", 0, 0, 0], ["Np", "6b", 0, 0.5, 0.5], ["O", "12d", 0.25, 0, 0.5], ["O", "12e", 0.2813, 0, 0]], "relaxed_in": "r²SCAN+U (U = 1 eV on Np)", "starting_structure": "a calculated one from the Alexandria database"}, "values": {"neel_temperature_K": null}, "ground_state": {"method": "r²SCAN+U", "program": "dft", "energy_above_hull_meV_per_atom": 0, "magnetic_order": "antiferromagnetic"}, "notes_on_the_results": {"notes": ["Because of the f moments of Np, none of the figures below is given as a value.", "They are fitted to E = −Σ J e·e over pairs of unit vectors, so a positive J favours parallel spins. There are 5 couplings, out to 8.7 Å, which take in those of longer bonds. Of the couplings, 2 are too small to tell from none, and taken as none. The fit misses the energies by 0.03 meV per spin, where those energies span 15 meV per spin. The spins are Np 1.0 μB, by the orders' net moments. Spin–orbit coupling is left out, and the functional describes the f moments of Np badly, so what follows may be far from the truth.", "The chief couplings in meV, each with the first atom's number of such neighbours and how their spins lie: Np–Np −3.86 (4 at 4.36 Å, opposed), −0.08 (8 at 6.17 Å, parallel), −0.75 (2 at 8.73 Å, parallel).", "All of one atom's couplings add up to: Np +13.3 meV. In such a sum each counts as positive where it favours this order. In the model, parallel spins lie 15 meV per spin above this order, with the structure held.", "In the model this order is stable against every small turn, so no spiral, canting or other order lies lower.", "In a classical Monte Carlo (UppASD) it orders at 27 K, against 52 K in mean field. The Curie–Weiss temperature is −68 K for these classical spins.", "Magnons, by UppASD's linear spin-wave theory without anisotropy: their band is 30 meV wide, and long waves travel at 8.6 km/s.", "The remaining notes are on the crystal's structure and ground state.", "The ground state's band edges weren't searched for again with spin–orbit coupling, so its gap with that may be too wide."]}, "run_times": {"this_property": ["r²SCAN+U single point, 4 runs (3×3×3 k-mesh, spin-polarised): from 21 s (20 atoms) to 2.5 min (40 atoms) on 4 vCPUs, summing to 5.8 min.", "r²SCAN+U single point, 7 runs (40 atoms, spin-polarised): from 27 s (3×3×3 k-mesh) to 2.4 min (18 k-points) on 16 vCPUs, summing to 10 min.", "UppASD, classical Heisenberg Monte Carlo temperature scan with the model's ground state and spin waves (6 spins and 42 couplings per cell, supercells of some thousands of spins): 21 s on 16 vCPUs (AMD EPYC).", "Together these used 3.1 vCPU-hours."]}}